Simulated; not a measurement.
{"material": "amorphous SiO₂/largely crystalline HfO₂ with an oxide layer of 75% Be and 25% Ga", "family": "dipole layers between amorphous silica and largely crystalline hafnia", "design": {"dopant": "Ga", "codopant": "Be", "share": 75}, "added_cations_1e14_per_cm2": {"Be": 5.44, "Ga": 1.81}, "method": "Learned potentials made this structure. NEP89 quenched the two films, and PET-MAD relaxed them, and then, with every mass set to 25 u, melted the middle of the stack at 5000 K, held it at 3200 K for 4.5 ps, cooled it to 1400 K in 9 ps and then to 100 K, and relaxed it. r²SCAN at 500 eV (PAW, Γ point, dipole correction) then relaxed it for up to 12 steps, towards 0.12 eV/Å. Atoms tagged 0 stayed where the potentials put them, and those tagged 2 moved as one body. The undoped stacks' and crystalline oxides' values were calculated beforehand in the DFT code, with the same PAW files. A threshold shift is the vacuum step of a blank, which is the same stack with a layer of HfO₂, less this stack's.", "check_against_measurements": "This method missed its check: for six elements, differences between mean shifts were 0.32 V off, where 0.25 was allowed and predicting no change gives 0.44. That supports a large change's direction, and not its size. The other quantities are unchecked. No measured shift was compared for Be. No measured shift was compared for Ga.", "limits": "There is no silicon channel, gate metal or fixed charge, and the layer was put at the interface by hand. The potentials have no explicit long-range electrostatics. PET-MAD's energies favour large dipoles more than r²SCAN's do, so it probably exaggerates differences between layers. The slab's free faces can set its gap. The melt's height is fixed by an assumed volume for each oxide, which the added thickness mostly repeats.", "note": "This is one small glass. Its step scatters from glass to glass by 0.6 to 1.2 V, depending on the layer, so only the mean of many is a prediction. A state's shares are as the DFT code divides it among the atoms, and another division would give other shares.", "zero_of_the_shifts": "The blank only adds HfO₂ to HfO₂, which should shift nothing, yet its vacuum step lies 0.26 ± 0.05 V from that of the stack with no layer, for an unknown cause. So the zero of these shifts is unsure by about that much, and those from the blank were mostly more negative than the measured ones.", "threshold_shift_of_all_cells_V": {"mean": 0.144, "standard_error": 0.078, "cells": 127, "mean_from_the_stack_with_no_layer": 0.412}, "r2SCAN": {"vacuum_step_hafnia_less_silica_eV": -2.317, "slab_gap_eV": 3.588, "highest_filled_state_shares": {"O": 0.96, "Si": 0.04, "Hf": 0.0, "Be": 0.0, "Ga": 0.0}, "lowest_empty_state_shares": {"O": 0.39, "Si": 0.0, "Hf": 0.61, "Be": 0.0, "Ga": 0.0}, "threshold_shift_V": 0.797, "largest_force_left_eV_per_angstrom": 0.043, "dopants": {"Be": {"effective_coordination_number": 3.5, "oxygen_bond_angstrom": 1.603, "share_of_its_oxygens_on_Si": 0.42, "share_of_its_oxygens_on_Hf": 0.63}, "Ga": {"effective_coordination_number": 4.14, "oxygen_bond_angstrom": 1.899, "share_of_its_oxygens_on_Si": 0.44, "share_of_its_oxygens_on_Hf": 0.56}}, "Si_O_Si_bridges": 43, "oxygens_on_one_Si": 11, "O_O_bonds": 0}, "structure_from_the_learned_potentials": {"cell_angstrom": [10.5, 10.5, 28.0], "elements": "O Si O Si O O O Si O O Si Si O O Si Si O Si O Si O O O O O O Si O O Si Si O Si O O O O O O O O O Si O Si Si Si Si O O O O O O O O Si Si O O O O Si Si O O Si O O O O Si O O Hf O Hf O O O O O O O Hf Hf O Hf O O O O O O O O O O O Hf O Hf O O O Hf Hf O Hf O Hf O O O O Hf O O O O O Hf Hf Hf O Hf O Hf O O O O O Hf Hf O Hf Hf Hf O Hf O Hf O O Be O O O Ga O Be Be Be Be Be O Ga O O O", "tags": "10011010111001110001011000111001110010000001100101111000100010110011111012112111111111122212211122222221211122212221212122211111222121122221112211111111111111111", "positions_angstrom": [[5.454, 1.015, 12.222], [8.084, 5.656, 6.696], [2.458, 1.23, 7.892], [2.864, 0.663, 15.589], [4.143, 6.578, 10.096], [4.621, 7.228, 5.601], [2.318, 3.112, 9.992], [8.967, 0.831, 7.281], [4.433, 7.558, 12.493], [5.857, 8.487, 10.6], [2.667, 3.257, 11.596], [7.81, 8.662, 6.898], [7.625, 8.585, 8.531], [8.389, 6.908, 10.776], [4.34, 7.989, 10.926], [6.782, 9.363, 9.654], [8.011, 5.58, 8.325], [2.859, 3.557, 5.863], [8.404, 7.239, 6.369], [8.343, 7.317, 12.355], [5.014, 1.647, 7.339], [1.553, 9.621, 12.488], [9.2, 1.971, 10.779], [6.356, 9.006, 6.266], [0.539, 3.223, 8.061], [4.599, 8.04, 8.065], [5.684, 2.408, 11.405], [9.073, 4.51, 10.442], [9.599, 8.253, 12.708], [5.016, 5.669, 6.015], [3.93, 6.607, 8.491], [8.001, 10.215, 10.402], [1.203, 7.386, 9.273], [2.045, 4.446, 12.503], [9.648, 1.973, 6.332], [4.716, 5.544, 7.593], [3.252, 9.173, 10.624], [10.43, 6.488, 9.049], [6.643, 5.344, 5.931], [5.637, 10.237, 8.854], [2.336, 6.854, 8.249], [2.965, 3.714, 7.475], [6.07, 1.26, 8.486], [7.077, 3.198, 11.826], [5.61, 7.999, 13.511], [10.417, 3.417, 6.542], [4.815, 8.59, 6.535], [1.572, 9.126, 10.813], [9.85, 0.458, 8.575], [0.362, 0.05, 10.801], [8.286, 5.986, 13.37], [1.848, 1.97, 12.261], [1.424, 7.451, 10.915], [3.967, 4.629, 5.268], [7.546, 1.38, 7.839], [0.984, 8.976, 9.14], [5.311, 0.584, 13.799], [3.644, 0.997, 6.75], [3.87, 9.921, 6.32], [9.304, 4.615, 6.311], [4.303, 3.241, 11.679], [1.226, 3.705, 5.56], [8.989, 5.91, 9.612], [8.667, 3.326, 11.462], [8.76, 9.914, 6.493], [3.258, 1.998, 5.504], [9.432, 0.501, 10.13], [5.237, 9.472, 14.078], [5.884, 2.165, 9.811], [9.58, 3.673, 12.862], [10.293, 0.894, 13.205], [2.073, 2.758, 8.427], [2.436, 4.747, 17.808], [3.347, 8.974, 20.91], [8.544, 3.572, 17.5], [8.776, 7.574, 18.805], [1.595, 7.859, 21.195], [10.439, 9.703, 17.234], [1.822, 10.196, 18.672], [0.415, 6.9, 16.929], [8.952, 10.49, 15.484], [8.46, 5.001, 18.988], [5.09, 2.226, 19.071], [1.056, 8.311, 15.151], [3.399, 1.055, 18.658], [0.054, 9.464, 13.884], [4.985, 10.256, 18.629], [10.346, 10.446, 22.298], [8.594, 4.044, 22.724], [5.093, 4.043, 22.732], [1.566, 7.379, 19.055], [8.597, 1.238, 22.673], [1.598, 9.298, 22.722], [5.172, 7.647, 19.059], [10.274, 1.854, 17.028], [1.563, 2.293, 18.986], [10.345, 8.974, 20.909], [8.594, 9.296, 22.724], [5.095, 6.486, 22.675], [3.347, 5.194, 22.3], [10.342, 1.196, 20.714], [3.347, 10.443, 22.301], [1.592, 6.488, 22.667], [8.543, 2.341, 19.125], [1.591, 1.239, 22.671], [10.434, 0.692, 18.72], [10.248, 6.159, 18.628], [6.711, 10.135, 16.794], [6.846, 10.444, 22.3], [3.348, 3.724, 20.909], [8.594, 2.608, 21.198], [8.509, 10.328, 18.695], [6.841, 3.725, 20.911], [3.347, 1.197, 20.718], [5.096, 9.295, 22.728], [1.454, 3.296, 17.001], [6.84, 6.448, 20.718], [8.954, 7.623, 15.508], [6.843, 8.975, 20.908], [3.369, 9.856, 16.446], [10.345, 6.446, 20.714], [8.594, 7.859, 21.198], [6.844, 5.193, 22.302], [1.671, 8.518, 17.196], [5.248, 5.108, 18.491], [8.452, 9.006, 17.027], [7.57, 5.158, 16.581], [5.094, 8.78, 17.291], [1.598, 4.046, 22.724], [3.347, 6.447, 20.717], [5.099, 1.238, 22.677], [7.369, 2.046, 16.873], [8.597, 6.485, 22.668], [3.57, 6.112, 18.637], [6.865, 6.195, 18.54], [10.346, 3.722, 20.909], [5.095, 7.857, 21.199], [1.597, 2.608, 21.197], [10.346, 5.194, 22.297], [10.345, 4.43, 17.422], [6.79, 1.03, 18.545], [2.99, 1.855, 16.749], [5.094, 2.607, 21.201], [6.844, 1.199, 20.716], [6.527, 1.215, 14.563], [1.444, 4.819, 13.875], [0.264, 5.762, 14.276], [1.268, 0.501, 15.284], [6.793, 7.647, 17.085], [7.494, 6.469, 15.258], [7.05, 8.154, 12.786], [0.05, 6.997, 15.363], [9.586, 5.16, 13.51], [7.405, 0.845, 15.724], [10.316, 0.53, 16.108], [0.993, 0.622, 12.127], [1.304, 3.493, 14.897], [0.513, 2.521, 13.534], [3.486, 7.458, 17.129], [3.809, 1.045, 14.355], [5.81, 6.963, 14.734]]}, "structure_after_r2SCAN": {"cell_angstrom": [10.5, 10.5, 28.0], "elements": "O Si O Si O O O Si O O Si Si O O Si Si O Si O Si O O O O O O Si O O Si Si O Si O O O O O O O O O Si O Si Si Si Si O O O O O O O O Si Si O O O O Si Si O O Si O O O O Si O O Hf O Hf O O O O O O O Hf Hf O Hf O O O O O O O O O O O Hf O Hf O O O Hf Hf O Hf O Hf O O O O Hf O O O O O Hf Hf Hf O Hf O Hf O O O O O Hf Hf O Hf Hf Hf O Hf O Hf O O Be O O O Ga O Be Be Be Be Be O Ga O O O", "tags": "10011010111001110001011000111001110010000001100101111000100010110011111012112111111111122212211122222221211122212221212122211111222121122221112211111111111111111", "positions_angstrom": [[5.673, 0.973, 12.129], [8.084, 5.656, 6.696], [2.458, 1.23, 7.892], [3.173, 0.528, 15.451], [4.185, 6.549, 10.088], [4.621, 7.228, 5.601], [2.385, 3.099, 9.973], [8.967, 0.831, 7.281], [4.543, 7.481, 12.494], [5.901, 8.478, 10.612], [2.779, 3.199, 11.556], [7.81, 8.662, 6.898], [7.625, 8.585, 8.531], [8.411, 6.873, 10.734], [4.395, 7.948, 10.927], [6.795, 9.371, 9.652], [8.011, 5.58, 8.325], [2.859, 3.557, 5.863], [8.404, 7.239, 6.369], [8.472, 7.274, 12.296], [5.014, 1.647, 7.339], [1.675, 9.6, 12.441], [9.254, 1.94, 10.781], [6.356, 9.006, 6.266], [0.539, 3.223, 8.061], [4.599, 8.04, 8.065], [5.804, 2.406, 11.371], [9.15, 4.485, 10.42], [9.727, 8.212, 12.615], [5.016, 5.669, 6.015], [3.93, 6.607, 8.491], [8.025, 10.199, 10.408], [1.201, 7.384, 9.262], [2.163, 4.389, 12.453], [9.648, 1.973, 6.332], [4.716, 5.544, 7.593], [3.313, 9.125, 10.602], [10.43, 6.488, 9.049], [6.643, 5.344, 5.931], [5.637, 10.237, 8.854], [2.336, 6.854, 8.249], [2.965, 3.714, 7.475], [6.07, 1.26, 8.486], [7.165, 3.225, 11.822], [5.747, 7.939, 13.471], [10.417, 3.417, 6.542], [4.815, 8.59, 6.535], [1.628, 9.1, 10.787], [9.85, 0.458, 8.575], [0.384, 0.006, 10.814], [8.45, 5.928, 13.302], [1.97, 1.903, 12.206], [1.463, 7.43, 10.892], [3.967, 4.629, 5.268], [7.546, 1.38, 7.839], [0.984, 8.976, 9.14], [5.585, 0.52, 13.693], [3.644, 0.997, 6.75], [3.87, 9.921, 6.32], [9.304, 4.615, 6.311], [4.406, 3.182, 11.678], [1.226, 3.705, 5.56], [9.013, 5.878, 9.586], [8.753, 3.306, 11.443], [8.76, 9.914, 6.493], [3.258, 1.998, 5.504], [9.463, 0.468, 10.134], [5.405, 9.425, 13.991], [5.959, 2.209, 9.778], [9.706, 3.622, 12.824], [10.44, 0.841, 13.221], [2.073, 2.758, 8.427], [2.743, 4.588, 17.726], [3.731, 8.751, 20.762], [8.887, 3.397, 17.354], [9.142, 7.384, 18.698], [1.979, 7.637, 21.047], [10.793, 9.555, 17.12], [2.195, 10.009, 18.531], [0.719, 6.757, 16.798], [9.301, 10.326, 15.383], [8.803, 4.809, 18.844], [5.47, 2.013, 18.93], [1.31, 8.189, 15.02], [3.772, 0.849, 18.505], [0.203, 9.363, 13.842], [5.338, 10.054, 18.415], [10.73, 10.224, 22.15], [8.978, 3.822, 22.576], [5.477, 3.821, 22.583], [1.943, 7.194, 18.904], [8.981, 1.016, 22.525], [1.981, 9.076, 22.574], [5.523, 7.461, 18.899], [10.612, 1.702, 16.904], [1.921, 2.1, 18.857], [10.728, 8.752, 20.76], [8.978, 9.074, 22.576], [5.478, 6.264, 22.526], [3.73, 4.971, 22.152], [10.726, 0.974, 20.565], [3.731, 10.221, 22.152], [1.976, 6.265, 22.519], [8.909, 2.158, 18.978], [1.975, 1.017, 22.522], [10.805, 0.522, 18.584], [10.615, 5.967, 18.484], [7.088, 9.938, 16.637], [7.229, 10.222, 22.152], [3.732, 3.502, 20.761], [8.977, 2.386, 21.05], [8.866, 10.149, 18.586], [7.225, 3.502, 20.762], [3.731, 0.975, 20.57], [5.48, 9.072, 22.579], [1.793, 3.13, 16.887], [7.224, 6.225, 20.57], [9.245, 7.508, 15.376], [7.226, 8.753, 20.76], [3.695, 9.701, 16.268], [10.729, 6.224, 20.566], [8.978, 7.637, 21.05], [7.228, 4.97, 22.154], [2.013, 8.358, 17.024], [5.583, 4.929, 18.323], [8.816, 8.829, 16.947], [7.904, 5.0, 16.427], [5.446, 8.567, 17.073], [1.982, 3.823, 22.576], [3.73, 6.225, 20.568], [5.482, 1.015, 22.528], [7.731, 1.851, 16.732], [8.98, 6.263, 22.52], [3.914, 5.956, 18.484], [7.208, 5.99, 18.406], [10.73, 3.5, 20.761], [5.479, 7.634, 21.051], [1.981, 2.386, 21.048], [10.73, 4.971, 22.149], [10.685, 4.253, 17.306], [7.15, 0.828, 18.39], [3.316, 1.694, 16.634], [5.478, 2.384, 21.052], [7.228, 0.976, 20.568], [6.872, 1.045, 14.425], [1.628, 4.731, 13.835], [0.444, 5.661, 14.196], [1.581, 0.361, 15.174], [7.173, 7.464, 16.986], [7.734, 6.381, 15.169], [7.179, 8.082, 12.751], [0.306, 6.886, 15.245], [9.756, 5.104, 13.43], [7.75, 0.648, 15.586], [10.668, 0.398, 15.992], [1.085, 0.573, 12.107], [1.527, 3.397, 14.823], [0.651, 2.479, 13.467], [3.818, 7.286, 16.961], [4.112, 1.031, 14.258], [6.012, 6.995, 14.771]]}, "run_times": ["melt and quench of 2 cells with the learned potential PET-MAD, 64 runs (161 atoms): 1,880 to 5,848 s each on 4 vCPUs (AMD EPYC, Intel Xeon).", "r²SCAN relaxation, 127 runs (161 atoms): 128 to 845 s each on 16 vCPUs (AMD EPYC, Intel Xeon).", "HSE06 single point, 4 runs (161 atoms): 317 to 617 s each on 16 vCPUs (AMD EPYC)."]}